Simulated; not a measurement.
{"formula": "CsTlSiTe3", "space_group": "C2/m", "property": "Bader charges", "method": {"name": "r²SCAN+rVV10, with Bader's analysis of the density", "program": "our DFT code", "known_error": "In our tests on over 100 crystals, our DFT code's and VASP's mean charges of an element differed by 0.01 e in the median, and by about 0.3 e at most, in perchlorates, where our DFT code's match a calculation with all the electrons."}, "notes": ["Sites are numbered by element in the order of the structure's list, and are given only where an element's atoms differ by 0.05 e or more.", "A Bader charge is not an oxidation state: in a salt it's usually smaller, and in an alloy it also counts how the atoms share the space.", "Our own script averages the atoms' charges, and gives any maximum of the density on a bond between two like atoms of a non-metal or metalloid to those atoms.", "The values leave out spin–orbit coupling.", "The remaining notes are on the crystal's structure and ground state.", "The gap in r²SCAN+rVV10 is typically 20 to 30% too narrow, by our tests.", "With spin–orbit coupling a gap in r²SCAN+rVV10 is usually too narrow, so it needn't be nearer the real one than the gap without."], "values": {"mean_charges_e": {"Cs": 0.78, "Tl": 0.46, "Si": 0.91, "Te": -0.72}, "charges_of_unlike_sites_e": {"Te1": -0.65, "Te2": -0.74, "Te3": -0.76}, "mean_basin_volumes_Å3": {"Cs": 39.2, "Tl": 34.7, "Si": 16.0, "Te": 46.9}}, "structure": {"cell": {"a": 14.221, "b": 7.467, "c": 10.522, "beta": 124.38}, "sites": [["Cs", "4i", 0.2042, 0, 0.841], ["Tl", "4i", 0.3912, 0, 0.6126], ["Si", "4i", 0.1196, 0, 0.1923], ["Te", "4g", 0, 0.2517, 0], ["Te", "4i", 0.1128, 0, 0.4212], ["Te", "4i", 0.319, 0, 0.2655]], "relaxed_in": "r²SCAN+rVV10", "starting_structure": "a calculated one from the Open Quantum Materials Database"}, "ground_state": {"method": "r²SCAN+rVV10", "program": "our DFT code", "energy_above_hull_meV_per_atom": 8, "magnetic_order": "none"}, "run_times": {"this_property": ["Our DFT code, r²SCAN+rVV10 single point with Bader charges (12 atoms, 96 k-points): 19 s on 16 vCPUs (Intel Xeon)."]}}